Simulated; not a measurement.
{"formula": "TiTa2Si", "space_group": "Cmcm", "property": "orbital make-up of the electronic states", "method": {"name": "r²SCAN, with Löwdin's projections of the states", "program": "our DFT code", "known_error": "In our tests on 61 crystals, our DFT code and VASP agreed within 0.05 eV on a centre and 1 point on a share nine times in ten, but another choice of orbitals often changes a share by 10 to 60% of itself, and typically moves a centre by 0.1 eV, or by 0.3 for an early metal's d and 0.7 for a metal's p."}, "notes": ["Our DFT code projects the states on free atoms' orbitals, made orthogonal by Löwdin's method, and our own script averages over energy, so counts and shares are approximate.", "A shell's centre is the mean energy of the middle 80% of its filled states, over all its element's atoms, and its marks are the means around their 10% and 90% points. Its count includes its share of the bonds, so a formally empty shell has one too.", "Energies are from the Fermi level, and states are counted down to −17 eV. A shell may have gaps between its marks, so its centre is a mean and needn't be a level. Weight in a distant band can pull a mark far out, and the centre too.", "Densities of states are of both spins, and are converged to about 5%, except beside narrow peaks and in dips. Those at the Fermi level are averaged over about 0.1 eV, so beside a steep edge they take in its tail.", "The rest of the states lies in shells that aren't named, such as most elements' outer s, or in no orbital, as between the atoms. Most metals' empty p shells aren't projected on, so their neighbours' counts and shares take in part of that weight.", "These states are calculated without spin–orbit coupling, which would split Ta 5d."], "structure": {"cell": {"a": 3.457, "b": 9.706, "c": 8.026}, "sites": [["Ti", "4c", 0, 0.0506, 0.25], ["Ta", "8f", 0, 0.3608, 0.0468], ["Si", "4c", 0, 0.7591, 0.25]], "relaxed_in": "r²SCAN", "starting_structure": "a calculated one from the Alexandria database"}, "values": {"filled_shells": {"Ti 3d": {"electrons_per_atom": 2.8, "centre_eV": -1.36, "lower_mark_eV": -3.8, "upper_mark_eV": -0.3}, "Ta 5d": {"electrons_per_atom": 4.1, "centre_eV": -2.05, "lower_mark_eV": -5.0, "upper_mark_eV": -0.5}, "Si 3p": {"electrons_per_atom": 3.1, "centre_eV": -3.48, "lower_mark_eV": -5.5, "upper_mark_eV": -1.2}}, "states_at_the_fermi_level_per_eV_per_atom": 0.57, "mean_states_per_eV_per_atom_in_ranges_from_the_fermi_level": {"−1.5 to 0 eV": 0.97, "−0.3 to 0 eV": 0.59, "0 to 0.3 eV": 0.66, "0 to 1.5 eV": 0.67}, "shares_at_the_fermi_level_percent": {"Ta 5d": 57, "Ti 3d": 32, "Si 3p": 4, "the rest": 8}, "states_at_the_fermi_level_per_eV_per_atom_of_its_element": {"Ti 3d": 0.74, "Ta 5d": 0.65, "Si 3p": 0.081}}, "ground_state": {"method": "r²SCAN", "program": "our DFT code", "energy_above_hull_meV_per_atom": 98, "magnetic_order": "none"}, "notes_on_the_results": {"notes": ["Within 1.5 eV of the Fermi level the density of states, per eV and atom and averaged over about 0.1 eV, is highest (1.37) at −1.05 eV. It stays above half of that from −2.43 to −0.23 eV, which reaches beyond those 1.5 eV. Within 1.5 eV of the Fermi level it is lowest (0.45) at +0.75 eV."]}, "run_times": {"this_property": ["Our DFT code, r²SCAN single point with density of states (8 atoms, 605 k-points, 3,200-point k-mesh for the density of states): 27 s on 16 vCPUs (AMD EPYC)."]}}